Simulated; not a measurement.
{"formula": "Li3AlSb2", "space_group": "Ibam", "property": "refractive index and optical absorption", "method": {"name": "r²SCAN by independent particles, moved to HSE06's gap, without excitons, local fields, phonons or spin–orbit coupling", "program": "dft", "known_error": "In our tests on 54 crystals with direct gaps over 1.2 eV, it missed the refractive index measured below the gap by 3% on average, while Abbe numbers were about a quarter too high, and absorption near the edge was often only half the measured."}, "notes": ["If p, d or f levels of Sb form a band edge, spin–orbit coupling mixes them, which can brighten a weak or forbidden transition, though not one that parity forbids, and can shrink the spread between polarisations.", "Coordinates of k are in the reciprocal axes of the conventional cell.", "The remaining notes are on the crystal's structure and ground state.", "With spin–orbit coupling a gap in r²SCAN is usually too narrow, so it needn't be nearer the real one than the gap without."], "caution": "Some of these results are doubtful; see the notes after them.", "values": {"refractive_index_at_long_wavelengths": 3.18, "electronic_permittivity": 10.1, "refractive_index_at_589_nm": 3.96, "refractive_index_at_589_nm_by_polarisation": {"along a": 3.86, "along b": 3.66, "along c": 4.34}, "birefringence_at_long_wavelengths": 0.288, "birefringence_at_589_nm": 0.68, "abbe_number": null, "onset_of_direct_absorption_at_1_per_μm_eV": 1.67, "onset_above_band_gap_eV": 1.16, "onset_of_direct_absorption_at_10_per_μm_eV": 2.29, "direct_absorption_at_589_nm_per_μm": 2.9, "efficiency_of_an_ideal_solar_cell_0.5_μm_thick_by_direct_absorption_percent": 5.4}, "structure": {"cell": {"a": 5.871, "b": 13.9, "c": 6.467}, "sites": [["Li", "4a", 0, 0, 0.25], ["Li", "8j", 0.2392, 0.1755, 0], ["Al", "4b", 0.5, 0, 0.25], ["Sb", "8j", 0.2355, 0.3794, 0]], "relaxed_in": "r²SCAN", "starting_structure": "a calculated one, made by putting other elements into a structure from the Materials Project or the Crystallography Open Database and relaxing it with the learned potential PET-OMat"}, "ground_state": {"method": "r²SCAN", "program": "dft", "energy_above_hull_meV_per_atom": 36, "magnetic_order": "none"}, "notes_on_the_results": {"notes": ["Every transition is moved up by 0.14 eV, which makes the least direct gap 0.98 eV, as in HSE06. The band gap in HSE06 is 0.51 eV, and without phonons nothing is absorbed between the two.", "The transition across r²SCAN's least direct gap, at the zone-boundary point k = (0, 1, 0), is forbidden or nearly so: its Kane energy 2|p|²/m is under 0.01 eV. The first transition at that point whose mean Kane energy is 1 eV or more lies 1.42 eV higher.", "Direct absorption that is under 1 per μm, but can still matter in a thick piece, begins at the least direct gap of 0.98 eV.", "Some polarisation reaches 1 per μm at 1.62 eV, and at 1.78 eV all of them do, a spread of 0.16 eV. By axis, it is first reached at 1.65 eV along a, 1.62 eV along b and 1.78 eV along c.", "Up to 8 eV, the mean ε₂, smoothed by 0.1 eV, has a peak of 21 at 3.7 eV.", "Light of 589 nm lies above the direct gap, so the index there is the real part of a complex one, which we haven't tested and which can change fast with the wavelength. The mean index rises by 0.4198 from 656 to 486 nm, for an Abbe number of 7.1, which doesn't count, since the crystal absorbs at or near those wavelengths.", "Sunlight (AM1.5G) offers 66.4 mA/cm² above the band gap of 0.51 eV, of which a film 500 nm thick on a mirror, with no reflection at its front, absorbs 25.5 by direct transitions. With only the radiative loss of a perfect absorber with that gap, a film's efficiency would be 5.4%. With so indirect a gap a real film also absorbs with a phonon's help, as silicon does, and could be far more efficient.", "Spin–orbit coupling, which is left out, narrows the least direct gap by 0.07 eV, and may move the onsets by as much.", "The onsets share the error of HSE06's gap. In our tests on 27 semiconductors to which it gave under 1 eV, HSE06 missed the measured gap by 0.2 eV on average.", "The remaining notes are on the crystal's structure and ground state.", "The crystal lies 36 meV per atom above another structure of this formula, one from our own calculations in space group I-42d.", "In r²SCAN, a gap as narrow as this crystal's is often half the real one, or less."]}, "run_times": {"this_property": ["HSE06 single point with band energies (12 atoms, 64 k-points, bands at 2 k-points): 17 s on 16 vCPUs (Intel Xeon).", "r²SCAN single point with independent-particle optics (12 atoms, 128 k-points, 92 bands, k·p interpolation between the k-points): 65 s on 4 vCPUs (Intel Xeon).", "r²SCAN single point with independent-particle optics (12 atoms, 128 k-points, 1 k-point for the optics, 18 empty bands): 25 s on 4 vCPUs (Intel Xeon).", "Together these used 11 vCPU-minutes."]}}